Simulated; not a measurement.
{"formula": "Cs3VCl6", "space_group": "P2_1/c", "property": "band gap", "method": {"name": "HSE06, without phonons or spin–orbit coupling", "program": "dft", "known_error": "In our tests on 44 magnetic insulators of 3d metals, HSE06 missed the measured gap, mostly an edge of absorption, by 0.7 eV on average, and was usually too wide."}, "notes": ["The least direct gap is taken within one spin.", "Excitations within a partly filled d shell can absorb light far below this gap.", "Coordinates of k are in the reciprocal axes of the conventional cell.", "The remaining notes are on the crystal's structure and ground state.", "r²SCAN+U+rVV10 can choose the wrong magnetic order, or give one to a crystal that really has none."], "caution": "The crystal's structure or ground state is in some doubt; see the notes after the results.", "structure": {"cell": {"a": 7.534, "b": 8.071, "c": 13.462, "beta": 124.22}, "sites": [["Cs", "2a", 0, 0, 0], ["Cs", "4e", 0.2744, 0.0614, 0.7526], ["V", "2d", 0.5, 0, 0.5], ["Cl", "4e", 0.2233, 0.02, 0.2898], ["Cl", "4e", 0.2631, 0.6553, 0.0306], ["Cl", "4e", 0.3803, 0.2541, 0.537]], "relaxed_in": "r²SCAN+U+rVV10 (U = 1 eV on V)", "starting_structure": "a calculated one from the Alexandria database"}, "values": {"band_gap_eV": 3.13, "gap_type": "indirect, but nearly direct", "valence_top_at": "zone-boundary point k = (0.5, 0.5, −0.5)", "conduction_bottom_at": "Γ", "least_direct_gap_eV": 3.15, "least_direct_gap_at": "zone-boundary point k = (0.5, 0.5, −0.5)", "sizes_of_the_largest_moments_within_atomic_spheres_μB": {"V": 1.76}}, "ground_state": {"method": "r²SCAN+U+rVV10", "program": "dft", "energy_above_hull_meV_per_atom": 38, "band_gap_eV": 1.66, "magnetic_order": "ferromagnetic", "kind_of_order_is_decided_in_this_method": false}, "notes_on_the_results": {"notes": ["Both edges belong to the majority spin.", "The remaining notes are on the crystal's structure and ground state.", "The crystal lies 38 meV per atom above another structure of this formula, one built by analogy with a form of Cs₃ErCl₆, in space group C2/c.", "The magnetic order is undecided, since the lowest states are too close to rank with confidence. The spins lie 7.5 Å or more apart and hardly couple, so they would be paramagnetic at all but the lowest temperatures."]}, "run_times": {"this_property": ["HSE06 single point with band energies (20 atoms, 12 k-points, bands at 6 k-points, spin-polarised): 86 s on 32 vCPUs (Intel Xeon)."]}}